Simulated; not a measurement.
{"formula": "C9H7Br2NO2", "space_group": "Cc", "property": "spin–orbit splittings at the band edges", "method": {"name": "r²SCAN with spin–orbit coupling", "program": "dft", "known_error": "In our tests on 11 semiconductors with no atom heavier than tellurium, r²SCAN's split-off energies were typically 5% under the measured ones (in Carrier and Wei, arXiv:cond-mat/0403409), while its gaps are usually too narrow, and its spin splittings have had only one test against measurement (Sakano et al., arXiv:1205.3005)."}, "notes": ["The bands, and so the gap, were made self-consistent with spin–orbit coupling, with no atom moved.", "Coordinates of k are in the reciprocal axes of the conventional cell.", "The remaining notes are on the crystal's structure and ground state.", "In a crystal of molecules, the gap in r²SCAN+rVV10 was typically 35 to 45% narrower than by G₀W₀ in our tests."], "structure": {"cell": {"a": 16.714, "b": 3.916, "c": 14.65, "beta": 93.69}, "sites": [["C", "4a", 0, 0.026, 0], ["C", "4a", 0.0175, 0.3593, 0.1666], ["C", "4a", 0.0748, 0.1412, 0.0333], ["C", "4a", 0.0854, 0.3107, 0.1169], ["C", "4a", 0.2054, 0.229, 0.2088], ["C", "4a", 0.3475, 0.273, 0.933], ["C", "4a", 0.351, 0.4421, 0.0209], ["C", "4a", 0.4335, 0.4245, 0.5502], ["C", "4a", 0.4419, 0.2562, 0.6347], ["H", "4a", 0.172, 0.159, 0.2676], ["H", "4a", 0.2237, -0.0011, 0.1737], ["H", "4a", 0.2574, 0.3822, 0.2309], ["H", "4a", 0.3057, 0.3548, 0.5181], ["H", "4a", 0.3309, 0.2611, 0.0719], ["H", "4a", 0.3838, 0.1361, 0.7423], ["H", "4a", 0.4942, 0.39, 0.9355], ["O", "4a", 0.1572, 0.4424, 0.1465], ["O", "4a", 0.3746, 0.2155, 0.679], ["N", "4a", 0.3457, 0.1339, 0.8634], ["Br", "4a", 0.029, 0.4204, 0.7811], ["Br", "4a", 0.1644, 0.0627, 0.9637]], "relaxed_in": "r²SCAN+rVV10", "starting_structure": "a measured one from the Crystallography Open Database"}, "values": {"r²SCAN_gap_without_the_coupling_eV": 3.61, "r²SCAN_gap_with_the_coupling_eV": 3.6, "valence_top_at": "zone-boundary point k = (1, 0, 0)", "conduction_bottom_at": "zone-boundary point k = (1, 0, 0)", "valence_spin_splitting_meV": 0, "valence_spin_splitting_coefficient_α_eV_Å": "under 0.05", "conduction_spin_splitting_meV": 0, "conduction_spin_splitting_coefficient_α_eV_Å": "under 0.05"}, "ground_state": {"method": "r²SCAN+rVV10", "program": "dft", "energy_above_hull_meV_per_atom": 347, "magnetic_order": "none"}, "notes_on_the_results": {"notes": ["Without the coupling, neither edge is a threefold level that lies clear of the other bands, so no split-off energy is given.", "Spins at the valence edge: the band's two branches lie within 1 meV of each other. Near the zone-boundary point k = (1, 0, 0) they have no splitting that is linear in k, or one with a coefficient under 0.05 eV Å. The fit gives about 0.020, which is too small to be resolved here.", "Spins at the conduction edge: the band's two branches lie within 1 meV of each other. Near the zone-boundary point k = (1, 0, 0) they have no splitting that is linear in k, or one with a coefficient under 0.05 eV Å. The fit gives about 0.010, which is too small to be resolved here."]}, "run_times": {"this_property": ["r²SCAN single point (42 atoms, 24 k-points): 41 s on 4 vCPUs (Intel Xeon).", "r²SCAN single point (42 atoms, 96 k-points): 15 s on 16 vCPUs (AMD EPYC).", "r²SCAN single point with band energies, 2 runs (42 atoms, 24 k-points): 10 s (bands at 5 k-points) and 23 s (bands at 62 k-points) on 16 vCPUs (AMD EPYC).", "r²SCAN+SOC single point with band energies (42 atoms, 24 k-points, with a search for the band edges over many further k-points): 84 s on 16 vCPUs (AMD EPYC).", "Together these used 38 vCPU-minutes."]}}